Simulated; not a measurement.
{"formula": "Mg2Sn", "space_group": "Fm-3m", "property": "orbital make-up of the electronic states", "method": {"name": "r²SCAN, with Löwdin's projections of the states", "program": "our DFT code", "known_error": "In our tests on 61 crystals, our DFT code and VASP agreed within 0.05 eV on a centre and 1 point on a share nine times in ten, but another choice of orbitals often changes a share by 10 to 60% of itself, and typically moves a centre by 0.1 eV, or by 0.3 for an early metal's d and 0.7 for a metal's p."}, "notes": ["Our DFT code projects the states on free atoms' orbitals, made orthogonal by Löwdin's method, and our own script averages over energy, so counts and shares are approximate.", "A shell's centre is the mean energy of the middle 80% of its filled states, over all its element's atoms, and its marks are the means around their 10% and 90% points. Its count includes its share of the bonds, so a formally empty shell has one too.", "Energies are from the valence-band top, and states are counted down to −17 eV. A shell may have gaps between its marks, so its centre is a mean and needn't be a level. Weight in a distant band can pull a mark far out, and the centre too.", "The shares of the highest filled and the lowest empty state are means over any states that are degenerate with them. Those within 0.3 eV can differ, since a flatter band nearby can outweigh that state.", "These states are calculated without spin–orbit coupling, which would split Sn 5p, and could mix or swap the make-up of the band edges.", "The remaining notes are on the crystal's structure and ground state.", "With spin–orbit coupling a gap in r²SCAN is usually too narrow, so it needn't be nearer the real one than the gap without."], "caution": "Some of these results are doubtful; see the notes after them.", "structure": {"cell": {"a": 6.761}, "sites": [["Mg", "8c", 0.25, 0.25, 0.25], ["Sn", "4a", 0, 0, 0]], "relaxed_in": "r²SCAN", "starting_structure": "a measured one from the Crystallography Open Database"}, "values": {"filled_shells": {"Sn 5s": {"electrons_per_atom": 1.7, "centre_eV": -7.82, "lower_mark_eV": -8.7, "upper_mark_eV": -4.5}, "Sn 5p": {"electrons_per_atom": 4.7, "centre_eV": -2.41, "lower_mark_eV": -4.3, "upper_mark_eV": -0.9}}, "shares_within_0.3_eV_of_the_valence_band_top_percent": {"Sn 5p": 94, "the rest": 5}, "shares_within_0.3_eV_of_the_conduction_band_bottom_percent": {"Sn 5p": 3, "the rest": 97}, "shares_of_the_highest_filled_state_percent": {"Sn 5p": 98, "the rest": 2}, "shares_of_the_lowest_empty_state_percent": {"the rest": 100}}, "ground_state": {"method": "r²SCAN", "program": "our DFT code", "energy_above_hull_meV_per_atom": 0, "magnetic_order": "none"}, "notes_on_the_results": {"notes": ["The rest of the states lies in shells that aren't named, such as most elements' outer s, or in no orbital, as between the atoms. At the conduction-band bottom it is so large that the named shells are a poor description. Most metals' empty p shells aren't projected on, so their neighbours' counts and shares take in part of that weight.", "The remaining notes are on the crystal's structure and ground state.", "In r²SCAN, a gap as narrow as this crystal's is often half the real one, or less."]}, "run_times": {"this_property": ["Our DFT code, r²SCAN single point with density of states (3 atoms, 8×8×8 k-mesh, 14×14×14 k-mesh for the density of states): 4 s on 4 vCPUs (AMD EPYC)."]}}